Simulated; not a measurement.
{"fragment": "CoH(PF3)2", "formula": "CoP2HF6", "face": "CoSi₂(110)", "about": "Part of a network of reactions for the thermal atomic layer deposition of CoSi2 on itself. The slab was cut from the crystal at rev-vdW-DF2's lattice (a = 5.349 Å), and is 7.6 Å thick, with its lowest 60% of atoms held and Co and Si outermost. In rev-vdW-DF2 its surface energy is 16% above that of the lowest face that was tried, (111), at chemical potentials midway between those of the film's equilibria with its two neighbouring solids. In rev-vdW-DF2's tests of this slab with Cl, CO and an adatom, a finer k-mesh than the energies' moved an energy of adsorption by up to 0.03 eV (1.8%), a wider cell (where the site was the same) by 0.02 eV (1.3%), and more held layers by 0.03 eV (1.8%), where the percentages are of those energies' mean size.", "method": "Plane-wave PAW DFT. rev-vdW-DF2 made the structures and vibrations, from starts that learned potentials proposed, and r²SCAN+rVV10, optB88-vdW and RPBE are single points on those structures. optB88-vdW is close kin to rev-vdW-DF2, so their agreement shows little, and RPBE has no dispersion, so it binds large fragments too weakly. A star marks what is adsorbed. Each fragment is alone in its cell on a clean face, where a film that grows is crowded and rough. Energies are electronic, with no zero-point energy unless they say so. The slab is Co30Si60, with its lowest 54 atoms held, in a cell of 1.21 nm² by 25 Å, with a dipole correction. Its k-mesh is 2×2 shifted for structures and 3×3 shifted for energies, which are extrapolated from a Gaussian smearing of 0.2 eV. Each energy had a search for lower electronic states. rev-vdW-DF2's also tested for a magnet, and the other methods have spin only where it found one. Free molecules and solids were relaxed in rev-vdW-DF2 too, in cells and meshes of their own, and each method has one cutoff for them and the slab. Atoms count as bonded within 1.22 times the sum of their covalent radii plus 0.1 Å, and hollows of different stacking aren't told apart. Wavenumbers are with the slab held still, so by the reduced mass the stretch of a bond to one of its atoms is too low, by up to about half where that atom is much the lighter.", "search": "The learned potential PET-MAD relaxed 112 starts, which were made by docking it at random sites. It then tried 96 changes to the lowest. Another learned potential relaxed 144 more starts. DFT relaxed 5 of the proposed structures.", "known_errors": ["Against 9 binding energies of H, O and small molecules on Ru, Rh and Ir, derived from measurements, the mean absolute error was 0.33 eV (29% of the mean size) in rev-vdW-DF2, 0.49 (43%) in r²SCAN+rVV10, 0.33 (29%) in optB88-vdW and 0.29 (25%) in RPBE. In rev-vdW-DF2, all of them were too strong. RPBE's error is mostly that of NH₃ and two alkanes, which it binds too weakly or not at all. In rev-vdW-DF2, 7 differences between them of over 0.2 eV (0.61 on average) were 25% off, and 100% had the right sign. So rev-vdW-DF2 missed our pass mark (0.2 eV and 25%, with differences under 50% off and 85% right in sign). Trends between faces are barely tested. No measured case had a halogen, a precursor or a large ligand, or was on Mo or a compound.", "In all 26 whole reactions that were checked against tabulated enthalpies (of metal halides, carbonyls and RuO₄), all four methods put the way from the gaseous precursor to the film too far uphill, by a mean 1.6 to 1.9 eV a molecule (47% to 57% of the mean size). Their spread doesn't show this error, and how it's shared among the steps is unknown.", "A random 75 early fragments were searched again, about three times as hard and from another seed. In rev-vdW-DF2 that found a state over 0.1 eV lower (3% of a mean formation energy) in 6 of them, by at most 0.8 eV. The larger ones among them had had about 50 to 65 starts on PET-MAD, where later ones have 112."], "first_starts_that_became_something_else_on_PET-MAD": {"CoH(PF2)(PF3)* + F*": 27, "CoH(PF)(PF3)* + 2 F*": 9, "CoH(PF2)F(PF3)*": 8, "CoH(PF2)2* + 2 F*": 6, "others": 10}, "formation_energy_eV": {"reaction": "Co(solid) + 6 HF(g) + 2 PH3(g) → CoH(PF3)2* + 5.5 H2(g)", "rev-vdW-DF2": -5.41, "r²SCAN+rVV10": -5.97, "optB88-vdW": -5.67, "RPBE": -3.56, "range": "2.41 eV, 47% of their mean size (0.56 eV without RPBE)", "signs": "agree"}, "in_rev-vdW-DF2": {"bonded": "Co to 2 Co and 2 Si; H to 1 Co", "bonds_to_the_slab_Å": {"Co1–Si(s)": [2.23, 2.24], "Co1–Co(s)": [2.49, 2.64], "H10–Co(s)": [1.75]}, "own_bonds_Å": {"Co1–P3": 2.07, "F2–P3": 1.58, "P3–F4": 1.58, "P3–F5": 1.58, "Co1–P7": 2.07, "F6–P7": 1.58, "P7–F8": 1.58, "P7–F9": 1.58, "Co1–H10": 1.59}, "bader_charge_e": -0.45, "bader_charges_e": {"Co1": -0.14, "F2": -0.79, "P3": 2.33, "F4": -0.8, "F5": -0.82, "F6": -0.8, "P7": 2.38, "F8": -0.81, "F9": -0.79}, "work_function_eV": {"clean": 5.09, "with_it": 5.43}, "d_band_centre_of_the_bonded_atoms_when_clean_eV": -1.17, "largest_move_of_a_slab_atom_Å": 0.21, "wavenumbers_cm-1": "21 33 38 42 45 79 102 123 146 181 191 217 256 320 340 347 353 359 387 484 496 501 793 804 810 818 828 850 906 1498", "structure_Å": "Co1 0.00 0.00 1.72; F2 -1.16 -1.12 4.41; P3 -0.59 -1.52 2.99; F4 0.48 -2.57 3.50; F5 -1.74 -2.56 2.62; F6 2.63 0.32 3.48; P7 1.24 0.96 3.07; F8 1.75 2.42 2.79; F9 0.70 1.21 4.53; H10 -0.89 1.32 1.74; Co(s) -0.67 1.72 0.06; Co(s) 0.68 -1.90 0.02; Si(s) 1.45 0.31 0.06; Si(s) -1.27 -0.56 -0.04"}, "run_times": ["a search for a fragment's poses with the learned potential PET-MAD (100 atoms): 1,048 s on 16 vCPUs (AMD EPYC).", "relaxations with a learned potential, and not DFT (100 atoms): 33 s on one shared H100.", "rev-vdW-DF2 relaxation of a slab, 6 runs (90 to 100 atoms): 25 to 441 s each on 16 vCPUs (AMD EPYC, Intel Xeon).", "rev-vdW-DF2 single point on a slab, with a search for lower electronic states, 3 runs (90 to 100 atoms): 59 to 470 s each on 16 vCPUs (AMD EPYC, Intel Xeon).", "r²SCAN+rVV10 single point on a slab, with a search for lower electronic states, 2 runs (90 to 100 atoms): 132 to 353 s each on 16 vCPUs (AMD EPYC, Intel Xeon).", "optB88-vdW single point on a slab, with a search for lower electronic states, 2 runs (90 to 100 atoms): 131 to 154 s each on 16 vCPUs (Intel Xeon).", "RPBE single point on a slab, with a search for lower electronic states, 2 runs (90 to 100 atoms): 34 to 38 s each on 16 vCPUs (AMD EPYC).", "rev-vdW-DF2 force constants of an adsorbate by finite differences in the DFT code, 2 runs (100 atoms): 464 to 702 s each on 16 vCPUs (Intel Xeon)."]}